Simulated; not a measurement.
{"material": "amorphous Si₆₉Al₁₇Ca₁₄ oxide", "nominal_atomic_percent": {"Al": 6.13, "Ca": 5.05, "O": 63.96, "Si": 24.86}, "how_its_cells_were_made": "The learned potential PET-MAD-S 1.6 cooled 6 melts of about 99 atoms (starting temperature 3800 to 4500 K) at 84 to 99 K/ps, with its pressure corrected to DFT's, to 45% of their starting temperature, and then to 300 K in a few ps. VASP, in r²SCAN+rVV10 without spin, then relaxed each glass's atoms and volume at 0 K. Springs kept the hot anions from pairing. So fast a quench leaves more disorder than a real glass has, and the composition may really crystallise or unmix.", "cell": "Number 5 of 6. One cell's values scatter about the glass's.", "atoms_in_the_cell": {"Al": 6, "Ca": 5, "O": 64, "Si": 25}, "structure": {"method": "A learned potential's quench, last relaxed in r²SCAN+rVV10 by our DFT code.", "cubic_cell_side_angstrom": 11.153, "positions_angstrom": {"Al": [[8.55, 7.74, 10.35], [3.65, 8.19, 5.52], [6.86, 10.11, 7.5], [5.83, 8.94, 10.22], [3.5, 7.27, 8.65], [0.8, 3.6, 1.01]], "Ca": [[7.41, 7.11, 5.35], [10.52, 4.01, 6.22], [10.51, 3.37, 9.64], [8.66, 9.09, 1.94], [8.43, 0.14, 10.08]], "O": [[4.36, 8.84, 11.08], [7.74, 2.47, 1.97], [8.2, 4.73, 0.77], [3.34, 11.09, 1.54], [7.32, 8.73, 11.14], [10.21, 8.0, 4.52], [0.41, 4.81, 8.06], [0.92, 9.63, 5.76], [9.06, 1.77, 5.43], [9.78, 9.26, 6.9], [2.99, 5.32, 3.72], [9.43, 11.06, 0.98], [5.82, 10.25, 6.12], [8.66, 2.4, 10.55], [6.15, 2.3, 4.06], [5.18, 3.88, 5.98], [3.26, 8.43, 7.31], [10.88, 10.92, 8.86], [9.4, 7.11, 0.56], [1.82, 10.65, 10.55], [3.87, 2.79, 10.31], [4.59, 0.04, 3.91], [0.39, 5.72, 4.07], [3.31, 6.62, 1.19], [5.67, 6.59, 2.15], [1.37, 1.73, 9.42], [11.07, 2.11, 0.7], [1.86, 3.38, 2.31], [2.5, 7.45, 10.01], [4.51, 1.35, 6.06], [3.62, 2.82, 4.1], [5.01, 5.28, 10.88], [9.86, 10.47, 4.58], [3.27, 9.98, 5.64], [5.0, 9.18, 2.39], [0.74, 11.01, 1.83], [2.2, 10.9, 7.89], [7.81, 6.59, 9.29], [2.64, 3.43, 8.11], [10.23, 1.42, 3.09], [6.27, 3.04, 11.12], [10.77, 4.85, 1.02], [7.16, 8.28, 7.29], [5.88, 0.58, 1.84], [9.78, 2.48, 7.75], [6.37, 10.2, 9.16], [0.88, 8.74, 8.09], [5.32, 7.49, 8.96], [6.54, 5.74, 7.13], [9.26, 5.74, 5.44], [9.54, 8.86, 9.47], [1.73, 4.67, 5.92], [7.97, 0.41, 7.53], [2.03, 8.82, 1.17], [7.82, 0.37, 3.53], [9.28, 6.12, 2.86], [2.24, 7.28, 5.18], [7.39, 3.06, 7.01], [5.58, 3.95, 8.71], [3.09, 5.87, 7.78], [1.54, 3.92, 10.6], [5.04, 7.66, 4.6], [7.26, 8.22, 3.42], [4.4, 4.24, 1.96]], "Si": [[5.16, 3.78, 10.26], [8.51, 1.85, 7.01], [1.98, 9.52, 7.05], [6.83, 1.47, 2.84], [4.88, 2.58, 5.05], [1.88, 5.8, 4.74], [6.72, 7.0, 8.21], [10.56, 9.36, 8.35], [6.18, 4.11, 7.23], [5.72, 7.92, 3.1], [4.62, 5.69, 1.27], [1.97, 10.42, 0.99], [9.26, 0.75, 4.19], [1.3, 0.15, 9.18], [4.67, 10.76, 2.37], [1.94, 4.8, 7.56], [3.19, 3.89, 2.99], [3.05, 7.93, 0.26], [9.44, 5.67, 1.29], [4.56, 10.98, 5.5], [2.41, 2.98, 9.63], [10.09, 6.38, 4.23], [7.79, 3.16, 0.49], [10.61, 0.84, 1.58], [10.54, 9.31, 5.46]]}}, "density": {"method": "The volume that VASP's r²SCAN+rVV10 gave after the learned potential's quench.", "known_error": "It was 4% from the measured density (root mean square) in 45 oxide glasses and dense films.", "g_per_cm3": 2.5}, "thermal_conductivity": {"method": "Calculated by the harmonic theory of Allen and Feldman, in r²SCAN+rVV10 without spin, by our plane-wave PAW DFT code. That relaxed the cell's atoms again at its volume, to 0.003 eV/Å, and found its force constants by perturbation theory, at 500 eV and Γ. They were interpolated to 4×4×4 wavevectors, with the long-ranged forces of the Born charges. A mode's diffusivity sums its couplings to the others by the heat flux, and we gave that sum's delta function a Gaussian's standard deviation of 1.4 meV, which is four spacings of the lower half of the modes. The modes have Bose–Einstein statistics, and the structure is frozen at every temperature. Anharmonicity, the long free paths of sound waves, any electrons' heat and a film's interfaces are left out.", "known_error": "It usually reads low, and it failed its check on films. For about 55 bulk oxide glasses at room temperature, it gave a median 0.8 of the measured value, and 0.65 to 1.1 for eight in ten. About a quarter of those were measured as diffusivities, which we multiplied by our own heat capacities. For 19 oxide and nitride films the median was 0.8 too, but that range was 0.5 to 1.6, and it predicted the changes between one laboratory's films no better than assuming none. In–Zn and In–Ga–Zn oxides read 0.45 to 0.75, and no oxide of Hf or Zr could be checked. Other temperatures are nearly unchecked, and the cold values can be much lower still, as Si₃N₄'s was at 100 K.", "at_300_k_w_per_m_k": 1.01, "along_x_y_and_z_at_300_k_w_per_m_k": [0.958, 0.954, 1.12], "by_temperature_w_per_m_k": {"100 K": 0.511, "150 K": 0.709, "200 K": 0.844, "250 K": 0.94, "300 K": 1.01, "400 K": 1.11, "500 K": 1.17, "600 K": 1.21}}, "dielectric_response": {"method": "Perturbation theory in r²SCAN+rVV10 by our DFT code, on a shifted 2×2×2 mesh, with the ions' part from the harmonic modes at Γ. One soft mode can dominate that part in a cell.", "known_error": "These weren't themselves checked against measurements. In 356 oxide cells both constants were a median 2% above those of a method in VASP, whose static constant erred by about 25% against measured oxides. That one was 1.6 to 1.8 times too high for five of nine films with much La or Zr, and only 0.4 to 0.6 of the four highest measured constants, those of Nb₂O₅, SrTa₂O₆, LaLuO₃ and a bismuth borate.", "electronic_dielectric_constant": 2.37, "static_dielectric_constant": 6.05, "mean_born_charges_e": {"Al": 2.63, "Ca": 2.33, "O": -1.68, "Si": 3.21}}, "run_times": ["r²SCAN+rVV10 relaxation, perturbation theory with a field and Allen–Feldman sums in our DFT code (100 atoms): 441 s on 16 vCPUs (AMD EPYC)."]}